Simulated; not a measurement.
{"film": "amorphous In–Ga–Zn oxide (In:Ga:Zn = 2:1:2)", "defect": "one added H", "method": "Plane-wave PAW DFT in VASP 6.6.1, with the potentials In_d, Ga_d_GW, Zn, O and H, at 450 eV, in a periodic amorphous cell of about 72 metal atoms, made self-consistent at the one k-point (¼, ¼, ¼). Each run begins with a rough one in PBEsol, which in a charged cell gives a BRMIX warning, as it starts from neutral atoms. Every run is a single point at a structure that r²SCAN relaxed in our DFT code, in a cell that a learned potential had quenched. A defect's structure is a minimum from a search about one site. It needn't be the lowest there, nor its charge the stable one. The cell has one defect for about 100 O, and a uniform background cancels any charge. Its O are matched to the perfect film's by the least movement, which also names any vacant site, and a distance from the defect is from the nearest of that site and its H. r²SCAN and LAK are meta-GGAs, and HSE06 is a screened hybrid. A shift is a core electron's binding energy, as XPS sees it, less its element's mean in the perfect cell. An initial-state shift has no hole, and is that of the depth of r²SCAN's 1s level, for the metals too. A shift with the hole comes from the cost in total energy of taking an electron from one atom's O 1s, In 3d, Ga 2p or Zn 2p shell and out of the cell, while the valence electrons relax, without spin, and the atoms and the other core electrons are held. That cost less the 1s level's depth is set against its mean over eight O, or two atoms of that metal, drawn at random from the perfect cell, and the difference is added to the initial-state shift. A defect's cell is aligned with the perfect one on the levels of the half of the atoms that lie furthest from the defect. The atoms described are any hydroxyl's O, the nearest metal to any H on metal and, where electrons are trapped, the nearby metal or pair of metals whose spheres gain most s electrons in r²SCAN. Beside an H, those must also match the metals that hold the electrons in our DFT code. If that leaves no O or no metal, the most changed one is added, which is that within 4 Å whose 1s level the defect moves most, up or down. In, Ga and Zn count as bonded to O within 2.65, 2.35 and 2.5 Å, and to H within 2.45, 2.2 and 2.25, and H to O within 1.3.", "film's_making": "The film is modelled by 7 cubic, periodic and stoichiometric cells of 161 atoms, with no surface and no hydrogen of their own. A learned potential cooled each from a melt, at 10 K/ps from 1,900 to 700 K, at no pressure. 1 more of this film's cells was dropped for beginning to crystallise. r²SCAN relaxed the cells to zero pressure, though a cube keeps a shear stress of about 1 GPa, and aged them: it put a vacancy (neutral, and +2) or a proton at each O, or a hydride beside each metal atom, relaxed, undid that and relaxed again, and kept any form that was over 0.04 eV lower with no O–O or metal–metal bond. A wider search can still find lower ones. A sputtered or ALD film isn't made so, and its structure may differ.", "known_errors": "An initial-state shift can have the wrong sign beside a defect: in our first 450 or so defects, r²SCAN's hole added 0.4 to 1.0 eV at a hydroxyl, and took 0.3 to 1.0 eV from a metal with trapped electrons, 0.2 ± 0.1 from a hydride's metal and 0.1 ± 0.2 from an O beside a vacancy. Beside a charged defect that was alone, with no free carriers, the shifts would be roughly 0.2 eV higher for each positive charge and lower for each negative one, which can be 100% of them, and that isn't added. The few drawn atoms leave the zero of the shifts with a hole unsure by about 0.04 eV, or 8% of a shift of 0.5 eV. In five defects' cells, a cutoff of 600 eV or four k-points moved r²SCAN's shifts by at most 0.01 eV, or 2% of their mean size. Between gases, such shifts were within about 5% of those of PySCF with all electrons, though each metal had only two or three gases. No larger cell was tried, and no second code has repeated a film.", "lab_check": "Against hydroxyls' measured O 1s shifts in eight crystalline hydroxides and oxyhydroxides, r²SCAN's were 14% (0.16 eV) off on average, mostly too small, which passes our bar of 25%. LAK's and HSE06's were 12% off. In amorphous InGaZnO₄, ZnGa₂O₄ and ZnAl₂O₄, seven separations of O 1s from a metal's line, less the same in that metal's own oxide, were 92% (0.23 eV) off in r²SCAN, which misses that bar, though the sources themselves scatter by 0.1 to 0.3 eV. The shifts of metal–metal bonds in GaSe and InSe had the right sign and were 33% too small, but are too few for a test. No shift at a vacancy or a hydride was checked.", "series": "XPS shifts: added H atoms in amorphous In–Ga–Zn oxide (In:Ga:Zn = 2:1:2)", "cell": {"name": "cell 1, site 93", "atoms_with_no_defect": "In28 Ga14 Zn28 O91", "side_Å": 12.74, "film's_density_g/cm³": 6.03}, "charge": "−1", "hydrogen_is": "H on metal", "atoms_within_4_Å_of_the_defect_or_described_below,_by_their_numbers_in_this_cell,_xyz_in_Å": "H 161: 0.00 0.00 0.00; Zn 67: -0.92 1.24 0.52; In 6: -0.34 -1.99 -0.43; Zn 69: 1.21 -0.57 2.08; O 100: 0.71 0.91 -2.19; Ga 36: 2.13 0.75 -1.05; O 97: -0.11 -1.89 1.62; O 148: 2.50 0.14 0.68; O 122: -2.60 1.10 -0.48; O 114: 0.26 2.86 0.70; O 140: 1.04 -2.08 -1.93; O 93: -2.14 -1.80 -1.42; Zn 66: -3.06 -0.77 -0.07; O 149: -1.89 1.47 2.17; O 81: 0.71 0.87 3.26; Zn 48: 1.51 2.38 2.35; O 154: 2.62 2.56 -0.91; In 20: 1.12 -0.78 -3.62; In 27: -2.76 1.26 -2.52; O 131: -3.18 -1.78 1.60", "about_this_form": ["This form came from a search for H on metal, which usually isn't the lowest at this charge: in r²SCAN a hydroxyl beside a metal–metal bond is often lower.", "The film doesn't go back once this defect is undone, so its changes include a lasting rearrangement."], "atoms": [{"line": "O 1s of atom 81", "is": "the most changed O within 4 Å", "neighbours_(and_how_many_O_each_metal_has)": "Ga at 1.89 Å (5 O), Zn at 1.94 Å (4 O), Zn at 1.94 Å (4 O)", "from_the_defect_Å": 3.45, "in_the_perfect_film": "Ga at 1.94 Å (5 O), Zn at 1.98 Å (4 O), Zn at 1.99 Å (4 O), In at 2.22 Å (5 O)", "moved_from_there_Å": 0.11, "initial-state_shift_in_r²SCAN_eV": -0.22, "of_which_the_change_from_the_perfect_film_eV": -0.42, "shift_with_the_hole_eV": {"r²SCAN": -0.18, "LAK": -0.2, "HSE06": -0.22}}, {"line": "Zn 2p of atom 67", "is": "the nearest metal to an H on metal", "neighbours": "O at 1.93, 1.97 and 2.01 Å; H at 1.62 Å; nearest metal Zn at 3.00 Å", "from_the_defect_Å": 1.62, "in_the_perfect_film": "O at 1.97, 1.98, 1.99 and 2.07 Å; nearest metal Zn at 2.96 Å", "moved_from_there_Å": 0.16, "initial-state_shift_in_r²SCAN_eV": 0.19, "of_which_the_change_from_the_perfect_film_eV": 0.25, "shift_with_the_hole_eV": {"r²SCAN": -0.31, "LAK": -0.37, "HSE06": -0.35}}], "other_atoms_within_4_Å": {"columns": "the atom (and its neighbours), its distance from the defect in Å, its initial-state shift in r²SCAN, and the change in that from the perfect film, in eV", "rows": ["In 6 (4 O and 1 H, was 5 O) 2.06 -0.28 0.23", "Zn 69 (4 O) 2.47 -0.24 -0.27", "O 100 (In2Ga, was InGaZn) 2.48 -0.28 -0.23", "Ga 36 (4 O) 2.49 0.33 0.12", "O 97 (In2Zn) 2.49 -0.39 -0.39", "O 148 (Ga2Zn) 2.59 0.36 -0.05", "O 122 (InZn2, was InZn3) 2.87 -0.16 0.09", "O 114 (GaZn3) 2.95 0.39 0.15", "O 140 (In2Zn) 3.02 -0.41 0.09", "O 93 (In2Zn, was In3Zn) 3.14 -0.61 -0.27", "Zn 66 (4 O) 3.16 -0.29 -0.16", "O 149 (GaZn2, was GaZn3) 3.24 -0.82 -0.38", "Zn 48 (4 O) 3.67 0.19 -0.01", "O 154 (Ga2Zn) 3.78 0.18 -0.25", "In 20 (6 O, was 5 O) 3.87 -0.24 -0.07", "In 27 (4 O, was 5 O) 3.95 0.53 0.28", "O 131 (InZn3) 3.98 0.09 -0.06"]}, "initial-state_shifts_in_r²SCAN_of_the_cell's_91_O": {"mean_change_from_the_perfect_film_of_the_11_within_4_Å_eV": -0.16, "greatest_eV": {"here": 0.87, "at_the_same_sites_in_the_perfect_film": 1.14}, "number_over_+0.8_eV": {"here": 1, "at_the_same_sites_in_the_perfect_film": 1}}, "rough_addition_to_the_shifts_beside_the_defect_if_it_were_alone,_with_no_background_or_free_carriers,_as_a_point_charge_in_the_film's_calculated_static_permittivity_eV": -0.2, "mean_seconds_for_one_hole_on_16_vCPUs,_with_the_last_two_starting_from_r²SCAN's_orbitals": {"the start in PBEsol": 207, "r²SCAN": 300, "LAK": 400, "HSE06": 2100}, "run_times": ["r²SCAN ground state, with core levels and field gradients, in VASP, 2 runs (161 to 162 atoms): 555 to 646 s each on 16 vCPUs (AMD EPYC, Intel Xeon).", "single points with a core hole in r²SCAN, then LAK, then HSE06, in VASP, 2 runs (162 atoms): 2,112 to 3,905 s each on 16 vCPUs (AMD EPYC).", "LAK ground state, with core levels and field gradients, in VASP (162 atoms): 557 s on 16 vCPUs (AMD EPYC).", "HSE06 ground state, with core levels and field gradients, in VASP (162 atoms): 3,456 s on 16 vCPUs (Intel Xeon)."]}